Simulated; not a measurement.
{"material": "amorphous Ca₄₀Al₃₈Si₂₂ oxide", "nominal_atomic_percent": {"Al": 15.77, "Ca": 16.6, "O": 58.51, "Si": 9.13}, "how_its_cells_were_made": "The learned potential PET-MAD-S 1.6 cooled 6 melts of about 101 atoms (starting temperature 3800 to 4000 K) at 83 to 88 K/ps, with its pressure corrected to DFT's, to 45% of their starting temperature, and then to 300 K in a few ps. VASP, in r²SCAN+rVV10 without spin, then relaxed each glass's atoms and volume at 0 K. Springs kept the hot anions from pairing. So fast a quench leaves more disorder than a real glass has, and the composition may really crystallise or unmix.", "cell": "Number 2 of 6. One cell's values scatter about the glass's.", "atoms_in_the_cell": {"Al": 16, "Ca": 16, "O": 58, "Si": 9}, "structure": {"method": "A learned potential's quench, last relaxed in r²SCAN+rVV10 by our DFT code.", "cubic_cell_side_angstrom": 10.977, "positions_angstrom": {"Al": [[2.84, 7.63, 4.17], [4.28, 4.11, 8.2], [5.8, 6.92, 3.73], [3.84, 8.47, 1.78], [6.19, 5.34, 6.15], [10.68, 1.59, 8.62], [5.2, 9.01, 8.63], [7.57, 0.86, 0.87], [0.53, 2.33, 4.0], [1.2, 10.3, 8.0], [8.05, 8.95, 10.13], [5.45, 10.25, 0.44], [0.49, 8.74, 2.08], [1.03, 0.4, 0.23], [4.1, 6.38, 10.21], [6.46, 7.07, 0.82]], "Ca": [[9.95, 10.13, 5.78], [3.49, 4.07, 4.4], [6.85, 2.13, 7.56], [10.13, 2.79, 1.01], [7.23, 6.22, 8.82], [3.58, 1.13, 9.5], [3.94, 0.86, 2.74], [2.88, 6.55, 7.22], [8.92, 7.22, 3.08], [9.98, 5.8, 6.28], [2.2, 8.68, 10.26], [6.04, 3.95, 1.59], [0.99, 4.64, 9.59], [1.79, 5.94, 2.02], [9.77, 6.12, 0.24], [6.25, 10.23, 5.06]], "O": [[2.5, 1.68, 0.57], [9.78, 4.12, 10.1], [4.03, 10.57, 4.7], [1.18, 4.01, 0.9], [2.1, 8.41, 2.77], [2.32, 5.99, 4.22], [8.92, 5.33, 4.36], [10.28, 3.32, 3.28], [3.75, 10.13, 1.23], [9.01, 2.16, 8.46], [0.78, 8.56, 7.98], [5.24, 5.45, 7.6], [0.32, 0.92, 1.89], [7.45, 6.57, 6.5], [7.96, 2.38, 0.0], [1.79, 10.79, 9.57], [8.81, 4.76, 1.75], [10.8, 0.24, 7.52], [2.87, 8.36, 5.75], [7.59, 3.21, 3.4], [9.71, 8.96, 9.6], [10.21, 9.6, 3.03], [5.17, 2.62, 3.85], [5.19, 5.73, 4.81], [4.88, 2.55, 8.5], [7.34, 4.01, 8.93], [0.95, 5.14, 7.24], [5.86, 0.84, 1.33], [2.07, 2.56, 3.06], [9.58, 6.72, 8.29], [7.86, 9.43, 6.39], [10.55, 0.84, 4.29], [10.83, 7.12, 1.94], [4.41, 7.89, 3.37], [8.05, 7.5, 0.25], [6.69, 3.7, 5.87], [6.8, 8.43, 9.0], [5.59, 8.54, 1.07], [3.72, 3.93, 1.67], [5.72, 5.93, 10.71], [7.4, 10.35, 10.95], [1.04, 3.07, 5.48], [6.53, 6.21, 2.34], [8.73, 0.73, 2.18], [3.27, 5.05, 9.36], [3.98, 7.72, 9.0], [4.93, 9.52, 6.93], [2.53, 10.68, 6.96], [3.28, 7.13, 0.65], [0.83, 9.68, 0.69], [9.52, 7.81, 5.32], [4.89, 10.33, 9.72], [3.14, 3.92, 6.79], [7.03, 1.27, 5.31], [0.59, 6.94, 9.96], [1.06, 2.73, 8.16], [7.03, 8.02, 4.39], [10.84, 1.41, 10.33]], "Si": [[2.37, 3.05, 1.47], [1.52, 3.65, 6.89], [10.15, 0.24, 2.79], [10.61, 7.8, 8.92], [6.6, 2.64, 4.6], [3.56, 9.84, 6.06], [8.52, 3.21, 9.63], [7.97, 7.95, 5.78], [8.92, 4.2, 3.26]]}}, "density": {"method": "The volume that VASP's r²SCAN+rVV10 gave after the learned potential's quench.", "known_error": "It was 4% from the measured density (root mean square) in 45 oxide glasses and dense films.", "g_per_cm3": 2.83}, "thermal_conductivity": {"method": "Calculated by the harmonic theory of Allen and Feldman, in r²SCAN+rVV10 without spin, by our plane-wave PAW DFT code. That relaxed the cell's atoms again at its volume, to 0.003 eV/Å, and found its force constants by perturbation theory, at 500 eV and Γ. They were interpolated to 4×4×4 wavevectors, with the long-ranged forces of the Born charges. A mode's diffusivity sums its couplings to the others by the heat flux, and we gave that sum's delta function a Gaussian's standard deviation of 1.3 meV, which is four spacings of the lower half of the modes. The modes have Bose–Einstein statistics, and the structure is frozen at every temperature. Anharmonicity, the long free paths of sound waves, any electrons' heat and a film's interfaces are left out.", "known_error": "It usually reads low, and it failed its check on films. For about 55 bulk oxide glasses at room temperature, it gave a median 0.8 of the measured value, and 0.65 to 1.1 for eight in ten. About a quarter of those were measured as diffusivities, which we multiplied by our own heat capacities. For 19 oxide and nitride films the median was 0.8 too, but that range was 0.5 to 1.6, and it predicted the changes between one laboratory's films no better than assuming none. In–Zn and In–Ga–Zn oxides read 0.45 to 0.75, and no oxide of Hf or Zr could be checked. Other temperatures are nearly unchecked, and the cold values can be much lower still, as Si₃N₄'s was at 100 K.", "at_300_k_w_per_m_k": 0.941, "along_x_y_and_z_at_300_k_w_per_m_k": [0.94, 0.914, 0.97], "by_temperature_w_per_m_k": {"100 K": 0.485, "150 K": 0.674, "200 K": 0.798, "250 K": 0.882, "300 K": 0.941, "400 K": 1.02, "500 K": 1.06, "600 K": 1.09}}, "dielectric_response": {"method": "Perturbation theory in r²SCAN+rVV10 by our DFT code, on a shifted 2×2×2 mesh, with the ions' part from the harmonic modes at Γ. One soft mode can dominate that part in a cell.", "known_error": "These weren't themselves checked against measurements. In 356 oxide cells both constants were a median 2% above those of a method in VASP, whose static constant erred by about 25% against measured oxides. That one was 1.6 to 1.8 times too high for five of nine films with much La or Zr, and only 0.4 to 0.6 of the four highest measured constants, those of Nb₂O₅, SrTa₂O₆, LaLuO₃ and a bismuth borate.", "electronic_dielectric_constant": 2.7, "static_dielectric_constant": 9.95, "mean_born_charges_e": {"Al": 2.6, "Ca": 2.33, "O": -1.82, "Si": 2.96}}, "run_times": ["r²SCAN+rVV10 relaxation, perturbation theory with a field and Allen–Feldman sums in our DFT code (99 atoms): 415 s on 16 vCPUs (AMD EPYC)."]}